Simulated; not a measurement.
{"material": "amorphous SiO₂/largely crystalline HfO₂ with an oxide layer of 75% V and 25% Y", "family": "dipole layers between amorphous silica and largely crystalline hafnia", "design": {"dopant": "V", "codopant": "Y", "share": 25}, "added_cations_1e14_per_cm2": {"V": 5.44, "Y": 1.81}, "method": "Learned potentials made this structure. NEP89 quenched the two films, and PET-MAD relaxed them, and then, with every mass set to 25 u, melted the middle of the stack at 5000 K, held it at 3200 K for 4.5 ps, cooled it to 1400 K in 9 ps and then to 100 K, and relaxed it. r²SCAN at 500 eV (PAW, Γ point, dipole correction) then relaxed it for up to 12 steps, towards 0.12 eV/Å. Atoms tagged 0 stayed where the potentials put them, and those tagged 2 moved as one body. The undoped stacks' and crystalline oxides' values were calculated beforehand in the DFT code, with the same PAW files. A threshold shift is the vacuum step of a blank, which is the same stack with a layer of HfO₂, less this stack's.", "check_against_measurements": "This method missed its check: for six elements, differences between mean shifts were 0.32 V off, where 0.25 was allowed and predicting no change gives 0.44. That supports a large change's direction, and not its size. The other quantities are unchecked. No measured shift was compared for V. Measured with Y alone, in other stacks: −0.14 V for 0.1 nm of its oxide, and −0.22 V for 0.7 nm (Zheng et al., IEEE Transactions on Electron Devices, 2022).", "limits": "There is no silicon channel, gate metal or fixed charge, and the layer was put at the interface by hand. The potentials have no explicit long-range electrostatics. PET-MAD's energies favour large dipoles more than r²SCAN's do, so it probably exaggerates differences between layers. The slab's free faces can set its gap. The melt's height is fixed by an assumed volume for each oxide, which the added thickness mostly repeats.", "note": "This is one small glass. Its step scatters from glass to glass by 0.6 to 1.2 V, depending on the layer, so only the mean of many is a prediction. A state's shares are as the DFT code divides it among the atoms, and another division would give other shares.", "zero_of_the_shifts": "The blank only adds HfO₂ to HfO₂, which should shift nothing, yet its vacuum step lies 0.26 ± 0.05 V from that of the stack with no layer, for an unknown cause. So the zero of these shifts is unsure by about that much, and those from the blank were mostly more negative than the measured ones.", "threshold_shift_of_all_cells_V": {"mean": -0.318, "standard_error": 0.074, "cells": 126, "mean_from_the_stack_with_no_layer": -0.05}, "r2SCAN": {"vacuum_step_hafnia_less_silica_eV": -1.294, "slab_gap_eV": 2.103, "highest_filled_state_shares": {"O": 0.95, "Si": 0.0, "Hf": 0.04, "V": 0.0, "Y": 0.0}, "lowest_empty_state_shares": {"O": 0.26, "Si": 0.0, "Hf": 0.01, "V": 0.73, "Y": 0.0}, "threshold_shift_V": -0.366, "largest_force_left_eV_per_angstrom": 0.076, "dopants": {"V": {"effective_coordination_number": 3.93, "oxygen_bond_angstrom": 1.73, "share_of_its_oxygens_on_Si": 0.05, "share_of_its_oxygens_on_Hf": 0.73}, "Y": {"effective_coordination_number": 4.94, "oxygen_bond_angstrom": 2.236, "share_of_its_oxygens_on_Si": 0.44, "share_of_its_oxygens_on_Hf": 0.33}}, "Si_O_Si_bridges": 46, "oxygens_on_one_Si": 4, "O_O_bonds": 0}, "structure_from_the_learned_potentials": {"cell_angstrom": [10.5, 10.5, 30.0], "elements": "O O O O O O Si O O O O Si O Si O O O O O O Si Si O O O Si O O Si Si O O Si O O O Si Si O O O Si O Si O Si O O O O O Si Si Si O O Si Si O Si O Si O Si O O O Si O O O Si O Hf Hf O O Hf O Hf Hf O O Hf O O Hf O O O O O Hf Hf Hf O O O O O O Hf O Hf O O O Hf O Hf O Hf Hf Hf O O Hf O O O O O O Hf O O O O O O O O Hf O O O Hf Hf O O Hf Hf O O V V V O O O O O O O V O O O O Y V O O V O O Y O O O", "tags": "01110010100100101010101110010100001011001011010001100111001001001101110112221122112222222111111122212222122211122111112121111222112112212122211111111111111111111111111111", "positions_angstrom": [[5.513, 0.102, 5.648], [9.696, 0.653, 9.943], [7.921, 6.948, 12.202], [6.126, 7.214, 10.556], [1.048, 9.253, 6.412], [4.401, 6.578, 8.537], [4.353, 3.111, 9.712], [0.268, 1.223, 5.607], [6.276, 9.273, 12.318], [9.171, 1.807, 7.593], [7.974, 6.078, 5.479], [1.462, 9.764, 12.616], [6.774, 4.021, 6.458], [9.333, 6.546, 8.221], [8.155, 0.572, 12.058], [2.059, 8.61, 8.726], [0.14, 0.171, 12.45], [5.366, 3.629, 8.539], [9.284, 6.576, 9.828], [2.837, 3.448, 9.099], [5.068, 7.72, 9.466], [8.251, 4.642, 6.258], [5.042, 3.791, 11.047], [8.12, 7.887, 17.779], [5.847, 1.573, 12.46], [6.03, 10.327, 8.663], [4.247, 4.987, 6.494], [6.398, 0.236, 10.164], [10.263, 1.562, 8.746], [2.388, 8.112, 10.21], [8.074, 7.434, 7.666], [4.642, 2.486, 6.24], [9.298, 1.867, 5.973], [9.106, 3.44, 5.536], [5.71, 9.846, 20.96], [2.879, 0.58, 6.147], [6.595, 0.298, 11.78], [1.454, 5.869, 11.76], [4.71, 0.629, 8.122], [7.489, 8.835, 5.552], [1.132, 5.226, 18.627], [4.408, 0.924, 6.532], [2.061, 6.556, 10.399], [2.991, 1.488, 11.642], [7.22, 0.104, 7.609], [5.005, 3.004, 12.511], [5.75, 8.758, 8.425], [9.016, 5.047, 7.647], [2.831, 7.26, 6.591], [1.609, 1.893, 10.931], [1.484, 8.817, 11.322], [1.318, 0.357, 6.528], [1.547, 7.996, 7.318], [1.495, 3.281, 10.075], [3.447, 2.588, 12.744], [1.198, 4.378, 11.2], [7.268, 7.373, 6.233], [4.265, 6.544, 6.915], [9.254, 8.85, 11.123], [5.257, 3.793, 6.926], [1.049, 0.831, 8.065], [6.372, 7.656, 12.107], [5.643, 7.14, 6.272], [7.098, 10.354, 5.997], [4.062, 1.606, 10.398], [3.954, 8.455, 10.401], [0.276, 7.023, 7.601], [9.461, 10.445, 11.368], [5.395, 4.06, 13.639], [0.182, 3.063, 9.187], [8.124, 0.929, 5.335], [9.277, 7.249, 11.296], [4.882, 2.371, 16.501], [0.517, 1.906, 24.234], [0.518, 7.161, 24.232], [5.77, 3.06, 24.656], [0.702, 7.449, 16.468], [4.009, 8.628, 17.234], [9.271, 8.311, 24.657], [9.268, 9.746, 23.128], [0.244, 1.121, 20.617], [9.093, 2.225, 20.573], [2.262, 8.309, 24.658], [7.517, 7.163, 24.237], [7.517, 0.657, 22.648], [4.017, 0.657, 22.646], [2.268, 4.495, 23.135], [5.768, 8.31, 24.665], [9.268, 5.869, 24.606], [2.345, 9.819, 20.997], [5.89, 1.957, 20.747], [9.387, 5.023, 20.937], [2.37, 3.36, 19.117], [5.559, 3.936, 17.742], [7.609, 0.975, 20.6], [2.291, 1.949, 20.556], [7.521, 3.383, 22.841], [4.018, 5.908, 22.65], [0.521, 5.9, 22.653], [5.898, 5.21, 16.257], [0.519, 3.374, 22.843], [4.017, 7.159, 24.237], [5.765, 0.619, 24.602], [2.266, 9.744, 23.127], [3.723, 10.415, 16.227], [0.517, 8.624, 22.834], [2.27, 5.867, 24.607], [5.769, 4.5, 23.131], [5.581, 6.791, 13.198], [7.784, 6.153, 16.917], [9.344, 9.183, 15.506], [5.767, 9.748, 23.133], [9.271, 4.498, 23.134], [7.503, 5.589, 20.528], [5.653, 4.975, 21.016], [9.278, 10.196, 21.067], [7.862, 9.743, 16.966], [4.702, 7.516, 19.123], [2.266, 3.056, 24.664], [0.434, 2.445, 18.788], [4.018, 3.382, 22.846], [0.077, 7.811, 19.861], [2.295, 4.641, 20.869], [4.205, 0.965, 20.487], [2.343, 7.207, 20.671], [9.266, 0.616, 24.601], [4.018, 8.631, 22.848], [0.517, 0.65, 22.649], [10.158, 2.351, 16.145], [5.98, 8.989, 17.182], [7.516, 5.909, 22.653], [7.378, 7.471, 20.364], [6.3, 8.725, 19.382], [9.268, 3.058, 24.661], [5.766, 5.868, 24.605], [2.276, 1.956, 17.329], [7.518, 1.913, 24.23], [3.959, 6.036, 20.37], [7.517, 8.631, 22.846], [2.266, 0.614, 24.599], [4.016, 1.909, 24.231], [0.66, 6.024, 20.527], [0.764, 10.358, 19.119], [7.333, 10.428, 18.853], [8.281, 2.355, 15.928], [0.481, 8.956, 15.578], [0.726, 5.733, 16.948], [3.904, 4.871, 18.686], [1.319, 8.956, 14.009], [4.209, 2.45, 18.9], [1.018, 10.293, 16.42], [9.375, 0.535, 17.636], [10.48, 6.544, 12.113], [7.033, 5.091, 18.635], [3.874, 1.237, 17.273], [7.935, 6.672, 15.098], [9.603, 5.219, 16.812], [7.612, 0.817, 15.607], [7.422, 2.935, 17.251], [3.915, 5.79, 14.492], [1.489, 8.855, 19.73], [2.428, 5.95, 13.004], [2.297, 8.437, 18.338], [0.299, 1.363, 17.39], [3.697, 7.369, 15.858], [1.771, 4.97, 15.967], [7.246, 5.282, 13.772], [2.832, 0.113, 12.466], [8.074, 3.39, 14.646], [4.255, 10.473, 18.678]]}, "structure_after_r2SCAN": {"cell_angstrom": [10.5, 10.5, 30.0], "elements": "O O O O O O Si O O O O Si O Si O O O O O O Si Si O O O Si O O Si Si O O Si O O O Si Si O O O Si O Si O Si O O O O O Si Si Si O O Si Si O Si O Si O Si O O O Si O O O Si O Hf Hf O O Hf O Hf Hf O O Hf O O Hf O O O O O Hf Hf Hf O O O O O O Hf O Hf O O O Hf O Hf O Hf Hf Hf O O Hf O O O O O O Hf O O O O O O O O Hf O O O Hf Hf O O Hf Hf O O V V V O O O O O O O V O O O O Y V O O V O O Y O O O", "tags": "01110010100100101010101110010100001011001011010001100111001001001101110112221122112222222111111122212222122211122111112121111222112112212122211111111111111111111111111111", "positions_angstrom": [[5.513, 0.102, 5.648], [9.772, 0.671, 9.983], [8.04, 6.975, 12.18], [6.191, 7.199, 10.541], [1.048, 9.253, 6.412], [4.401, 6.578, 8.537], [4.365, 3.164, 9.722], [0.268, 1.223, 5.607], [6.375, 9.275, 12.282], [9.171, 1.807, 7.593], [7.974, 6.078, 5.479], [1.643, 9.775, 12.562], [6.774, 4.021, 6.458], [9.333, 6.546, 8.221], [8.255, 0.554, 12.07], [2.059, 8.61, 8.726], [0.254, 0.1, 12.508], [5.366, 3.629, 8.539], [9.337, 6.569, 9.824], [2.837, 3.448, 9.099], [5.113, 7.699, 9.466], [8.251, 4.642, 6.258], [5.064, 3.856, 11.046], [8.869, 8.068, 17.733], [5.971, 1.609, 12.412], [6.03, 10.327, 8.663], [4.247, 4.987, 6.494], [6.456, 0.242, 10.147], [10.263, 1.562, 8.746], [2.452, 8.1, 10.179], [8.074, 7.434, 7.666], [4.642, 2.486, 6.24], [9.298, 1.867, 5.973], [9.106, 3.44, 5.536], [6.614, 10.058, 20.847], [2.879, 0.58, 6.147], [6.695, 0.305, 11.757], [1.532, 5.886, 11.731], [4.71, 0.629, 8.122], [7.489, 8.835, 5.552], [1.977, 5.386, 18.537], [4.408, 0.924, 6.532], [2.124, 6.545, 10.354], [3.093, 1.559, 11.652], [7.22, 0.104, 7.609], [5.146, 3.047, 12.502], [5.75, 8.758, 8.425], [9.016, 5.047, 7.647], [2.831, 7.26, 6.591], [1.678, 1.936, 10.995], [1.569, 8.838, 11.277], [1.318, 0.357, 6.528], [1.547, 7.996, 7.318], [1.512, 3.285, 10.091], [3.59, 2.62, 12.777], [1.231, 4.395, 11.206], [7.268, 7.373, 6.233], [4.265, 6.544, 6.915], [9.363, 8.86, 11.076], [5.257, 3.793, 6.926], [1.049, 0.831, 8.065], [6.508, 7.656, 12.078], [5.643, 7.14, 6.272], [7.098, 10.354, 5.997], [4.13, 1.661, 10.391], [4.008, 8.439, 10.399], [0.276, 7.023, 7.601], [9.573, 10.433, 11.399], [5.601, 4.088, 13.625], [0.197, 3.05, 9.212], [8.124, 0.929, 5.335], [9.381, 7.265, 11.281], [5.812, 2.396, 16.437], [1.455, 2.132, 24.122], [1.456, 7.386, 24.12], [6.708, 3.285, 24.544], [1.504, 7.527, 16.475], [4.848, 8.671, 17.057], [10.209, 8.536, 24.545], [10.206, 9.971, 23.016], [1.156, 1.331, 20.504], [9.999, 2.425, 20.456], [3.2, 8.534, 24.546], [8.455, 7.388, 24.125], [8.455, 0.882, 22.536], [4.955, 0.882, 22.534], [3.206, 4.72, 23.023], [6.706, 8.536, 24.553], [10.206, 6.094, 24.494], [3.287, 10.023, 20.877], [6.818, 2.162, 20.586], [10.304, 5.275, 20.818], [3.259, 3.523, 18.999], [6.46, 3.993, 17.706], [8.529, 1.159, 20.481], [3.19, 2.153, 20.456], [8.459, 3.608, 22.729], [4.956, 6.133, 22.538], [1.459, 6.125, 22.541], [6.756, 5.23, 16.179], [1.457, 3.599, 22.731], [4.955, 7.384, 24.125], [6.703, 0.844, 24.49], [3.204, 9.969, 23.015], [4.524, 10.493, 16.12], [1.455, 8.849, 22.722], [3.208, 6.092, 24.495], [6.707, 4.725, 23.019], [5.781, 6.808, 13.216], [8.554, 6.341, 16.836], [10.101, 9.234, 15.518], [6.705, 9.973, 23.021], [10.209, 4.723, 23.022], [8.406, 5.812, 20.421], [6.574, 5.164, 20.914], [10.213, 10.402, 20.941], [8.657, 9.94, 16.869], [5.571, 7.658, 18.928], [3.204, 3.281, 24.552], [1.312, 2.639, 18.656], [4.956, 3.607, 22.734], [0.996, 8.03, 19.775], [3.219, 4.852, 20.754], [5.123, 1.156, 20.378], [3.286, 7.411, 20.518], [10.204, 0.842, 24.489], [4.956, 8.856, 22.736], [1.455, 0.875, 22.537], [10.987, 2.51, 16.012], [6.797, 9.172, 16.997], [8.454, 6.134, 22.541], [8.165, 7.68, 20.28], [7.119, 8.914, 19.235], [10.206, 3.284, 24.548], [6.704, 6.094, 24.493], [3.156, 2.091, 17.223], [8.456, 2.138, 24.118], [4.877, 6.194, 20.244], [8.455, 8.856, 22.734], [3.204, 0.839, 24.487], [4.954, 2.134, 24.119], [1.586, 6.248, 20.434], [1.702, 10.572, 19.006], [8.174, 10.614, 18.732], [9.12, 2.522, 15.813], [1.232, 9.04, 15.577], [1.476, 5.822, 16.89], [4.788, 5.016, 18.579], [1.795, 8.921, 13.928], [5.083, 2.604, 18.79], [1.818, 10.436, 16.274], [10.259, 0.698, 17.569], [10.591, 6.591, 12.099], [7.886, 5.237, 18.553], [4.736, 1.306, 17.167], [8.584, 6.782, 14.997], [10.345, 5.366, 16.782], [8.496, 0.971, 15.481], [8.319, 3.034, 17.208], [4.097, 5.813, 14.336], [2.413, 9.064, 19.616], [2.546, 5.996, 12.939], [3.162, 8.645, 18.191], [1.162, 1.538, 17.273], [4.388, 7.372, 15.771], [2.458, 4.998, 15.87], [7.497, 5.35, 13.962], [2.982, 0.15, 12.401], [8.73, 3.562, 14.578], [5.156, 10.62, 18.572]]}, "run_times": ["melt and quench of 2 cells with the learned potential PET-MAD, 64 runs (170 atoms): 2,615 to 6,395 s each on 4 vCPUs (AMD EPYC, Intel Xeon).", "r²SCAN relaxation, 128 runs (170 atoms): 99 to 728 s each on 16 vCPUs (AMD EPYC, Intel Xeon).", "HSE06 single point, 4 runs (170 atoms): 606 to 1,028 s each on 16 vCPUs (AMD EPYC, Intel Xeon)."]}